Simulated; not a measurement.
{"material": "amorphous Ge₁₁In₁₁Te₇₈", "family": "selector and phase-change alloys", "design": {"base": "Te", "second": "In", "second_percent": 11, "third": "Ge", "third_percent": 11, "fourth": null, "fourth_percent": 0}, "nominal_atomic_percent": {"Ge": 11.0, "In": 11.0, "Te": 78.0}, "method": "One cell of this glass, which learned potentials quenched from the melt and DFT then relaxed. One cell's values scatter about the glass's. The melts were cooled under a load, which was chosen to bring six trial glasses near their measured densities. So fast a quench leaves more disorder than a real glass has, and the composition may really crystallise or unmix. VASP then calculated the cells in r²SCAN+rVV10 at one k-point, without spin. A cell counts as relaxed if no force is over 0.15 eV/Å. A learned potential proposes how the ions follow a strain or a field, and directions in which it slides are pinned. That can leave one cell's modulus a fifth too high. The moduli are Voigt's averages, an upper bound. Neighbours are counted within 0.4 Å of the sum of their covalent radii but not across four-membered rings, and their means are over the atoms. The mean bond length averages each kind of bond's median. The formation energy is from the elements' crystals and molecules, whose runs had their own cutoff and k-meshes, with no correction. The electrons' responses are plain r²SCAN's. The spectrum is of independent electrons on a finer mesh, with the empty bands raised by HSE06's shift. Tauc's line is fitted where α is 100,000 to 400,000 per cm. The index is at 1550 nm, from that spectrum alone. The index leaves out the defects' absorption, below the Tauc gap or under 0.25 eV in r²SCAN. A nearly gapless cell's index can be a fifth from the others'.", "check_against_measurements": {"summary": "Against measurements on chalcogenide films and glasses, this method's mean error, and its root-mean-square error in a change, were: density 3% low and 4% (32 cases, and 1 with no value); Young's modulus 14% low and 20% (32 cases); index 7% high and 11% (18 cases); dielectric constant κ 4% high and 24% (8 cases, and 2 with no value); Tauc gap 22% low and 29% (27 cases). Over amorphous materials of all sorts, they were 1% high and 2% for 50 bond lengths, and 1% high and 13% for 53 coordination numbers. Between like materials the Tauc gap did no better than predicting no change. There were too few cases to judge dielectric constant κ. No formation energy or thermal conductivity was compared.", "properties": {"density": {"bar": "met", "least_change_taken_as_resolved": "10%"}, "Young's modulus": {"bar": "missed, with an error in a change of 20%, against a bar of 13% and 44% for predicting no change", "least_change_taken_as_resolved": "22%"}, "refractive index": {"bar": "missed, with an error in a change of 11%, against a bar of 3.5% and 22% for predicting no change", "least_change_taken_as_resolved": "13%"}, "mean bond length": {"bar": "missed, with an error in a change of 2.7% among films, against a bar of 2% and 22% for predicting no change", "least_change_taken_as_resolved": "4%"}, "mean coordination number": {"bar": "missed, with an error in a change of 13% (15% among films), against a bar of 10% and 69% for predicting no change", "least_change_taken_as_resolved": "17%"}}, "failed": {"Tauc gap, between like materials": "an error in a change of 29%, against a bar of 9% and 24% for predicting no change"}}, "atoms_in_the_cell": {"Ge": 11, "In": 10, "Te": 76}, "density_g_per_cm3": 5.576, "youngs_modulus_gpa": 19.036, "mean_coordination": 2.639, "mean_bond_length_angstrom": 2.786, "formation_energy_ev_per_atom": -0.02, "refractive_index": 4.424, "tauc_gap_ev": 0.672, "bulk_modulus_gpa": 16.52, "shear_modulus_gpa": 7.277, "hse06_gap_between_levels_at_gamma_ev": 0.835, "failures": ["It gave no response to a field. Its Born charges missed their sum rule by over 0.1 e an atom, as a stalled run's can, and it is left out."], "structure_from_the_learned_potential": {"cubic_cell_side_angstrom": 14.932, "positions_angstrom": {"Ge": [[4.275, 6.474, 6.754], [5.673, 3.035, 13.543], [5.009, 14.655, 0.404], [0.197, 8.311, 14.186], [3.779, 9.453, 13.513], [8.342, 5.869, 14.371], [0.669, 6.88, 5.919], [8.996, 10.688, 3.117], [6.113, 3.223, 5.445], [8.021, 10.442, 7.924], [8.403, 13.285, 0.728]], "In": [[6.38, 14.287, 7.472], [3.262, 11.39, 2.193], [1.656, 2.444, 14.243], [13.096, 2.703, 1.302], [11.889, 7.079, 0.859], [6.289, 6.674, 11.065], [0.014, 13.187, 7.241], [6.182, 3.265, 9.667], [13.53, 0.397, 13.547], [6.818, 4.573, 2.308]], "Te": [[10.959, 2.002, 2.98], [0.126, 0.696, 1.004], [7.443, 5.377, 4.887], [6.825, 11.894, 3.904], [9.299, 3.979, 0.935], [1.258, 12.121, 0.127], [6.826, 7.032, 8.322], [13.386, 6.5, 13.506], [14.793, 12.078, 10.934], [11.312, 3.029, 6.786], [14.582, 10.988, 5.458], [4.041, 13.065, 6.48], [5.757, 5.679, 14.837], [4.789, 2.688, 3.213], [14.46, 8.903, 10.051], [14.713, 12.719, 3.306], [14.487, 5.016, 2.068], [12.237, 2.899, 13.539], [5.386, 10.133, 7.838], [8.336, 4.696, 8.479], [5.502, 11.391, 10.601], [4.328, 4.735, 11.294], [11.758, 9.136, 12.276], [3.098, 11.919, 12.978], [0.235, 3.301, 11.794], [3.788, 14.129, 2.635], [4.172, 8.927, 1.096], [9.284, 8.251, 0.097], [7.432, 14.883, 11.711], [11.38, 5.584, 3.186], [6.173, 12.436, 14.591], [14.458, 4.394, 5.486], [13.817, 10.606, 13.95], [11.997, 13.291, 3.136], [8.32, 14.219, 3.148], [12.59, 9.198, 8.086], [9.201, 8.941, 6.117], [1.998, 6.395, 8.343], [6.911, 1.519, 0.651], [7.994, 2.705, 12.009], [2.822, 9.957, 4.713], [1.965, 12.473, 9.077], [10.128, 11.351, 0.842], [0.327, 14.809, 11.395], [2.803, 6.173, 4.29], [2.085, 7.747, 12.516], [9.527, 0.124, 14.116], [8.886, 5.775, 11.85], [12.334, 13.627, 8.172], [11.647, 13.285, 13.427], [2.035, 4.822, 0.665], [10.336, 11.329, 11.172], [8.479, 8.15, 2.841], [6.162, 9.308, 12.31], [13.155, 9.251, 2.253], [3.645, 0.676, 13.276], [4.402, 3.807, 7.326], [1.921, 9.245, 8.569], [8.719, 12.898, 8.055], [7.747, 1.343, 6.031], [5.516, 9.176, 4.989], [0.366, 0.632, 5.762], [10.05, 1.728, 8.858], [11.898, 0.473, 5.18], [8.902, 9.193, 10.041], [12.64, 7.675, 4.562], [10.813, 11.056, 4.947], [5.301, 0.526, 9.819], [0.988, 8.493, 1.749], [13.104, 5.124, 9.705], [11.654, 6.487, 7.815], [3.129, 0.763, 6.301], [1.806, 2.865, 9.506], [14.176, 2.995, 8.002], [2.258, 3.451, 4.373], [12.501, 0.751, 10.031]]}}, "structure_relaxed_by_dft": {"cubic_cell_side_angstrom": 15.137, "positions_angstrom": {"Ge": [[4.773, 6.497, 6.132], [5.962, 2.952, 13.901], [5.179, 14.869, 0.521], [0.081, 8.506, 14.347], [3.601, 9.629, 13.445], [8.232, 5.946, 14.734], [0.867, 7.057, 4.662], [8.87, 10.663, 3.187], [6.321, 3.269, 5.918], [8.089, 10.538, 8.229], [8.534, 13.43, 0.842]], "In": [[6.588, 14.412, 7.669], [3.415, 11.662, 2.137], [1.698, 2.463, 14.508], [13.173, 2.638, 1.289], [11.753, 7.517, 0.837], [6.149, 6.788, 11.296], [0.25, 13.347, 7.227], [6.186, 3.111, 9.858], [13.85, 0.225, 13.808], [6.983, 4.519, 2.608]], "Te": [[11.25, 2.178, 3.297], [0.176, 0.8, 1.13], [7.452, 5.549, 5.203], [6.867, 12.106, 4.063], [9.424, 4.105, 1.084], [1.137, 12.302, 0.334], [6.856, 7.029, 8.587], [13.436, 6.632, 13.869], [0.551, 12.46, 11.216], [11.739, 2.959, 7.059], [0.071, 11.182, 5.338], [4.21, 13.316, 6.434], [5.775, 5.923, 0.488], [5.418, 2.379, 3.627], [14.458, 9.311, 9.854], [14.931, 12.981, 3.2], [14.586, 5.166, 1.701], [12.409, 2.685, 13.72], [5.483, 10.085, 7.978], [8.357, 4.679, 8.845], [4.812, 11.27, 10.47], [4.357, 4.538, 11.793], [11.885, 9.361, 12.453], [2.908, 12.185, 13.191], [0.14, 3.317, 12.189], [3.762, 14.437, 2.646], [3.966, 9.122, 0.846], [9.185, 8.382, 15.088], [7.388, 14.781, 11.788], [11.359, 5.869, 3.068], [6.229, 12.555, 15.015], [15.032, 4.489, 4.486], [13.84, 10.762, 14.196], [12.165, 13.335, 3.153], [8.317, 14.346, 3.311], [12.318, 9.539, 8.192], [9.224, 8.941, 6.434], [1.674, 6.757, 7.276], [7.158, 1.43, 0.714], [8.005, 2.373, 12.133], [3.042, 10.144, 4.614], [2.562, 12.869, 8.88], [10.167, 11.424, 1.024], [0.673, 0.123, 11.752], [3.547, 6.071, 3.681], [1.798, 8.037, 12.438], [9.725, 15.112, 14.373], [8.603, 5.561, 12.191], [13.365, 13.017, 9.266], [11.894, 13.361, 13.776], [1.957, 4.988, 0.529], [10.317, 11.559, 11.595], [7.634, 8.455, 2.507], [6.087, 9.486, 12.382], [13.321, 9.385, 2.32], [3.981, 0.953, 13.557], [4.381, 3.886, 7.576], [1.502, 9.427, 8.024], [8.935, 12.966, 8.155], [8.05, 1.432, 6.512], [5.698, 9.029, 4.874], [0.588, 0.685, 5.928], [10.592, 1.228, 8.992], [12.267, 0.296, 5.039], [8.819, 9.417, 10.516], [12.975, 7.732, 4.594], [10.696, 10.863, 5.034], [5.296, 0.334, 9.994], [1.108, 8.667, 1.661], [12.998, 5.584, 9.988], [11.292, 6.891, 8.313], [3.311, 0.892, 6.689], [2.142, 3.803, 10.202], [14.092, 3.771, 8.153], [2.608, 3.5, 4.072], [13.0, 0.531, 10.142]]}}, "run_times": ["melt and quench on a learned NEP in LAMMPS, and an anneal on PET-MAD-S 1.6, 6 runs (97 to 103 atoms): 732 to 1,036 s each on 4 vCPUs (AMD EPYC, Intel Xeon).", "r²SCAN+rVV10 relaxation in VASP, 6 runs (97 to 103 atoms): 687 to 2,102 s each on 16 vCPUs (AMD EPYC, Intel Xeon).", "r²SCAN response to a field in VASP, 3 runs (97 to 102 atoms): 2,881 to 6,570 s each on 16 vCPUs (AMD EPYC).", "r²SCAN+rVV10 force constants in VASP, 2 runs (97 to 102 atoms): 888 to 900 s each on 16 vCPUs (AMD EPYC, Intel Xeon).", "r²SCAN+rVV10 elastic constants in VASP, 5 runs (97 to 103 atoms): 938 to 1,546 s each on 16 vCPUs (AMD EPYC, Intel Xeon).", "HSE06 levels in VASP, 4 runs (97 to 103 atoms): 178 to 271 s each on 16 vCPUs (AMD EPYC, Intel Xeon).", "r²SCAN optical spectrum in VASP, 4 runs (97 to 103 atoms): 504 to 1,218 s each on 16 vCPUs (AMD EPYC).", "r²SCAN response to a field in VASP, with no result: 154 s on 16 vCPUs (AMD EPYC).", "r²SCAN+rVV10 elastic constants in VASP, with no result: 998 s on 16 vCPUs (Intel Xeon)."]}